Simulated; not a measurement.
{"formula": "YAu4Sb", "space_group": "F-43m", "property": "Mössbauer parameters", "of": {"nucleus": "197Au"}, "method": {"name": "r²SCAN", "program": "dft", "known_error": "Those of linear gold(I) were 11 to 38% too small, and those of square-planar gold(III) up to 1.9 mm/s off, most of all where the measured one is near zero."}, "notes": ["Spin–orbit coupling is left out, which can move the gradients at and beside Au and Sb. In our tests it moved some heavy elements' by next to nothing, and Bi's in Bi₂Se₃ by over half."], "structure": {"cell": {"a": 7.93}, "sites": [["Y", "4a", 0, 0, 0], ["Au", "16e", 0.6251, 0.6251, 0.6251], ["Sb", "4c", 0.25, 0.25, 0.25]], "relaxed_in": "r²SCAN", "starting_structure": "a calculated one from the Alexandria database"}, "values": {"sites": {"Au": {"isomer_shift_mm_per_s": null, "quadrupole_splitting_mm_per_s": -2.61, "Vzz_1e21_V_per_m2": -24.6, "asymmetry": 0, "Vzz_axis": "along ⟨111⟩"}}}, "ground_state": {"method": "r²SCAN", "program": "dft", "energy_above_hull_meV_per_atom": 121, "magnetic_order": "none"}, "notes_on_the_results": {"notes": ["The parameters are for atoms at rest. Velocities are for the γ ray of 77.3 keV. The splitting has the sign of eQVzz, for the ground level's tabulated quadrupole moment Q of +547 mb (Stone, IAEA, INDC(NDS)-0833, 2021).", "At Au the isomer shift comes out as +1.48 mm/s.", "By Löwdin's projections in the DFT code, Au's d orbitals hold 9.70 electrons, and dxy + dx²−y² − (dxz + dyz)/2 − dz² is +0.01, with z along the axis of Vzz. These counts move charge from anions to cations, so they compare only between sites with like neighbours, and to about 0.03 electron. A positive imbalance makes Vzz more positive, but uneven p orbitals, which aren't counted, often outweigh it.", "The isomer shift is against a source in Pt, from the density at the nucleus by a straight line that is fitted to the measured shifts of 12 sites. It misses those by nearly a fifth of their range, so the shift isn't given as a value.", "The remaining notes are on the crystal's structure and ground state.", "Spin–orbit coupling takes the ground state's density of states at the Fermi level from 0.14 to 0.18 per eV per atom."]}, "run_times": {"this_property": ["r²SCAN single point with electric field gradients (6 atoms, 15×15×15 k-mesh): 61 s on 4 vCPUs (Intel Xeon).", "r²SCAN single point with electric field gradients on a coarser k-mesh as a check (6 atoms, 12×12×12 k-mesh): 33 s on 4 vCPUs (Intel Xeon).", "r²SCAN single point (6 atoms, 9×9×9 k-mesh): 16 s on 4 vCPUs (Intel Xeon).", "Together these used 7.3 vCPU-minutes."]}}